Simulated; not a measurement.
{"formula": "Ti2O3F", "space_group": "Pnnm", "property": "magnetic ground state among collinear orders", "method": {"name": "r²SCAN+U (U = 1.4 eV on Ti)", "program": "dft", "known_error": "On oxides and halides with a U in our tests, it told rightly whether a magnet has a net moment or is an antiferromagnet in 158 of 184, missed measured ordered moments by 0.3 μB on average, and gave an order to 10 of 11 that really have none. Its competing phases and elements may have used any of our builds. Put on one zero, their energies agreed within 0.13 meV per atom in nine of ten, but about one magnetic run in fifty ended in another state."}, "notes": ["The moments are spins alone, and a site's is that within a sphere whose radius is about 0.4 of its atom's shortest bond."], "caution": "Some of these results are doubtful; see the notes after them.", "values": {"magnetic_order": "antiferromagnetic", "kind_of_order_is_decided_in_this_method": true, "net_moment_μB_per_formula_unit": 0.0, "site_moments_μB": {"Ti": [0.24, -0.24]}, "list_of_orders": [{"order": "the ground state's order (spins opposed in none of the Ti–Ti pairs at 2.84 Å, all at 2.93 Å, half at 3.53 Å, none at 3.99 Å, all at 4.08 Å and all at 6.88 Å)", "energy_meV_per_magnetic_atom": -33}, {"order": "spins opposed in none of the Ti–Ti pairs at 2.84 Å, all at 2.93 Å, half at 3.53 Å, all at 3.99 Å, all at 4.08 Å and all at 6.88 Å", "energy_meV_per_magnetic_atom": -33}, {"order": "spins opposed in none of the Ti–Ti pairs at 2.84 Å, all at 2.93 Å, half at 3.53 Å, none at 3.99 Å, all at 4.08 Å and none at 6.88 Å", "energy_meV_per_magnetic_atom": -33}, {"order": "spins opposed in none of the Ti–Ti pairs at 2.84 Å, all at 2.93 Å, half at 3.53 Å, all at 3.99 Å, all at 4.08 Å and none at 6.88 Å", "energy_meV_per_magnetic_atom": -33}, {"order": "no moments", "energy_meV_per_magnetic_atom": 0}]}, "structure": {"cell": {"a": 4.742, "b": 9.047, "c": 2.959}, "sites": [["Ti", "4g", 0.3378, 0.3688, 0], ["O", "2a", 0, 0, 0], ["O", "4g", 0.3516, 0.7604, 0], ["F", "2c", 0, 0.5, 0]], "relaxed_in": "r²SCAN+U (U = 1.4 eV on Ti)", "starting_structure": "a calculated one from the Alexandria database"}, "ground_state": {"method": "r²SCAN+U", "program": "dft", "energy_above_hull_meV_per_atom": 22}, "notes_on_the_results": {"notes": ["By their coarse meshes of k-points, the list's energies can be several meV off.", "Spins are parallel out to 2.83 Å, and opposed in all of the Ti–Ti pairs at 2.96 Å and in half at 3.53 Å. The pairs that O or F bridges at over 140° are Ti–F–Ti at 3.99 Å (180°), all parallel; and Ti–O–Ti at 4.09 Å (180°), all opposed.", "This is the lowest state found from 16 collinear starts. The list's distances and energies, per Ti, are from rougher runs with fewer k-points, on the structure relaxed from parallel spins. With the two compared states relaxed and with the full k-points, this state lies 38 meV per Ti below the state without moments. The list leaves out further states, from −10.2 up. In the list, the state at 0 is a metal.", "Where a spin is spread over several atoms, as here, the gap in r²SCAN+U was mostly from a tenth to nearly all of HSE06's in our tests."]}}